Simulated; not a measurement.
{"step": "Al(acac)I2* → AlI2* + acac*", "abbreviations": {"acac": "acetylacetonate, C5H7O2"}, "face": "Al₃Sc(111)", "about": "Part of a network of reactions for the thermal atomic layer deposition of Al3Sc on itself. The slab was cut from the crystal at rev-vdW-DF2's lattice (a = 4.094 Å), and is 7.3 Å thick, with its lowest 50% of atoms held and Al and Sc outermost. In rev-vdW-DF2 it had the lowest surface energy of 9 endings of 5 low-index faces that aren't polar, each in its smallest cell, at chemical potentials midway between those of the film's equilibria with its two neighbouring solids. In rev-vdW-DF2's tests of this slab with Cl, CO and an adatom, a finer k-mesh than the energies' moved an energy of adsorption by up to 0.03 eV (2.3%), a wider cell (where the site was the same) by 0.04 eV (2.8%), and more held layers by 0.11 eV (7.6%), where the percentages are of those energies' mean size.", "method": "Plane-wave PAW DFT in our DFT code. rev-vdW-DF2 made the structures and vibrations, from starts that learned potentials proposed, and r²SCAN+rVV10, optB88-vdW and RPBE are single points on those structures. optB88-vdW is close kin to rev-vdW-DF2, so their agreement shows little, and RPBE has no dispersion, so it binds large fragments too weakly. A star marks what is adsorbed. Each fragment is alone in its cell on a clean face, where a film that grows is crowded and rough. Energies are electronic, with no zero-point energy unless they say so. The slab is Al84Sc28, with its lowest 56 atoms held, in a cell of 2.03 nm² by 25 Å, with a dipole correction. Its k-mesh is 2×2 shifted for structures and 2×2 shifted for energies, which are extrapolated from a Gaussian smearing of 0.2 eV. Each energy had a search for lower electronic states. rev-vdW-DF2's also tested for a magnet, and the other methods have spin only where it found one. Wavenumbers are with the slab held still, so by the reduced mass the stretch of a bond to one of its atoms is too low, by up to about half where that atom is much the lighter. Reactants and products are each at their lowest found, and apart, from runs that aren't among those timed here. Free molecules and solids were relaxed in rev-vdW-DF2 too, in cells and meshes of their own, and each method has one cutoff for them and the slab. Atoms count as bonded within 1.22 times the sum of their covalent radii plus 0.1 Å, and hollows of different stacking aren't told apart.", "search": "The learned potential PET-MAD began 32 scans, and refined the lowest, which it also tried at 24 other places. Another learned potential climbed from 32 copies of the lowest tops. DFT tried 4 of the lowest paths, and a lower one may exist. Moves between sites and conformers are taken to be faster than the step. One calculator jumped between all these structures, which is the likely cause of any warning on its trajectory's energy.", "known_errors": ["Against 15 barriers of small molecules on Ru, Rh, Ir and NiAl, derived from measurements (three are those of functionals that match molecular beams, one of them RPBE), the mean absolute error was 0.41 eV (46% of the mean size) in rev-vdW-DF2, 0.50 (55%) in r²SCAN+rVV10, 0.35 (39%) in optB88-vdW and 0.16 (18%) in RPBE. On average rev-vdW-DF2 put the 7 from the gas 0.56 eV (77%) too low, the 5 splittings on the surface 0.29 eV (31%) too low and the 3 recombinations 0.28 eV (22%) too high. In rev-vdW-DF2, 29 differences between them of over 0.2 eV (0.87 on average) were 58% off, and 86% had the right sign. So rev-vdW-DF2 missed our pass mark (0.2 eV and 25%, with differences under 50% off and 85% right in sign). RPBE met it. Trends between faces are barely tested. No measured case had a halogen, a precursor or a large ligand, or was on Mo or a silicide.", "In all 26 whole reactions that were checked against tabulated enthalpies (of metal halides, carbonyls and RuO₄), all four methods put the way from the gaseous precursor to the film too far uphill, by a mean 1.6 to 1.9 eV a molecule (47% to 57% of the mean size). Their spread doesn't show this error, and how it's shared among the steps is unknown.", "A random 162 steps were searched again on PET-MAD alone, about three times as hard and from another seed. In rev-vdW-DF2 its top was over 0.1 eV lower (about 14% of a typical barrier) in 24, and that much higher in 11. Only 10 of the lower ones were converged saddles that lead to the products, and those were at most 0.5 eV lower.", "As a test of the program alone, VASP made r²SCAN+rVV10 single points on the same structures for 1099 steps of smaller fragments without spin. Its barriers differed from our DFT code's by a mean 0.004 eV (0.6% of their mean size), and by at most 0.03."], "outcome": "The top is a saddle that was converged on DFT's forces, with a negative curvature along its mode. DFT relaxations from its two sides gave the structures before and after it. Those could stop at 0.05 eV/Å, so either may be a shelf and no true minimum.", "top_above_the_reactants_eV": {"rev-vdW-DF2": 0.7, "r²SCAN+rVV10": 0.85, "optB88-vdW": 0.74, "RPBE": 0.51, "range": "0.34 eV, 49% of their mean size (0.15 eV without RPBE)"}, "top_above_the_free_molecule_eV": {"rev-vdW-DF2": -1.63, "r²SCAN+rVV10": -1.44, "optB88-vdW": -1.7, "RPBE": 0.45, "range": "2.15 eV, 165% of their mean size (0.26 eV without RPBE)", "signs": "differ, but only by RPBE's"}, "reaction_energy_eV": {"rev-vdW-DF2": 0.44, "r²SCAN+rVV10": 0.48, "optB88-vdW": 0.49, "RPBE": -0.01, "range": "0.50 eV, 141% of their mean size (0.05 eV without RPBE)", "signs": "too near zero to tell"}, "rates": {"about": "By transition-state theory, at kT/h over the highest in free energy of the top and the two sides, with no tunnelling, diffusion or count of equivalent paths. Where two fragments meet, a constant is per site, and is to be multiplied by both coverages. The adsorbate's atoms vibrate harmonically on a rigid slab, with imaginary modes and those under 50 cm⁻¹ raised to that, which understates the entropy of what is loosely bound.", "°C": [200, 300, 400], "forward": {"rev-vdW-DF2_zero_point_change_to_the_top_eV": -0.03, "rev-vdW-DF2_prefactor_over_the_top_at_300_°C_per_s": "3.9e+13", "log10_rate_constant_per_s": {"rev-vdW-DF2": [6.4, 7.7, 8.7], "r²SCAN+rVV10": [4.8, 6.4, 7.5], "optB88-vdW": [6.0, 7.4, 8.3], "RPBE": [8.5, 9.4, 10.1], "range": [3.7, 3.0, 2.6], "range_without_RPBE": [1.6, 1.3, 1.2]}}, "backward": {"rev-vdW-DF2_zero_point_change_to_the_top_eV": -0.02, "rev-vdW-DF2_prefactor_over_the_top_at_300_°C_per_s": "1.8e+12", "log10_rate_constant_per_s": {"rev-vdW-DF2": [9.7, 10.2, 10.5], "r²SCAN+rVV10": [8.6, 9.2, 9.7], "optB88-vdW": [9.9, 10.3, 10.6], "RPBE": [7.0, 7.9, 8.6], "range": [2.9, 2.4, 2.0], "range_without_RPBE": [1.3, 1.1, 0.9]}}, "from_the_gas": {"about": "Of an ideal gas that is trapped at every collision, and then either leaves or takes this step, on 15 sites a nm².", "collisions_per_site_and_s_at_10_Pa": [4100.0, 3800.0, 3500.0], "log10_chance_per_collision": {"rev-vdW-DF2": [0.0, 0.0, 0.0], "r²SCAN+rVV10": [0.0, 0.0, 0.0], "optB88-vdW": [0.0, 0.0, 0.0], "RPBE": [-10.6, -9.7, -9.0], "range": [10.6, 9.7, 9.0], "range_without_RPBE": [0.0, 0.0, 0.0]}}}, "in_rev-vdW-DF2": {"apart": {"Al(acac)I2*": "Al to 2 Al and 1 Sc; O to 1 Al and 1 Sc; O to 2 Al and 1 Sc; I to 1 Sc (×2)", "AlI2*": "Al to 2 Al and 1 Sc; I to 1 Sc (×2)", "acac*": "O to 1 Al and 1 Sc (×2)"}, "along_the_path": {"before": {"eV_against_the_top_on_the_structures_mesh": -0.38, "parting_Al1–C6_Å": 2.12, "bonded": "Al to 1 Al and 1 Sc; O to 1 Al and 1 Sc (×2); I to 1 Al and 1 Sc; I to 1 Sc"}, "top": {"eV_against_the_top_on_the_structures_mesh": 0.0, "parting_Al1–C6_Å": 2.96, "bonded": "Al to 2 Al and 1 Sc; O to 1 Al and 1 Sc (×2); I to 1 Sc (×2)"}, "after": {"eV_against_the_top_on_the_structures_mesh": -0.28, "parting_Al1–C6_Å": 4.39, "bonded": "Al to 3 Al; O to 1 Al and 1 Sc (×2); I to 1 Sc (×2)"}}, "at_the_top": {"bonds_to_the_slab_Å": {"Al1–Al(s)": [2.53, 3.03], "Al1–Sc(s)": [3.3], "O7–Al(s)": [1.91], "O7–Sc(s)": [2.16], "O15–Al(s)": [1.92], "O15–Sc(s)": [2.17], "I16–Sc(s)": [3.11], "I17–Sc(s)": [3.09]}, "own_bonds_Å": {"C2–C6": 1.5, "C6–O7": 1.35, "C6–C8": 1.41, "C8–C10": 1.38, "C10–C11": 1.49, "C10–O15": 1.35, "Al1–I16": 2.8, "Al1–I17": 2.66}, "bader_charge_e": -2.33, "bader_charges_e": {"Al1": 0.61, "C2": 0.02, "C6": 0.48, "O7": -1.38, "C8": -0.02, "C10": 0.54, "C11": 0.02, "O15": -1.38, "I16": -0.66, "I17": -0.71}, "work_function_eV": {"clean": 4.43, "with_it": 4.08}, "d_band_centre_of_the_bonded_atoms_when_clean_eV": 1.96, "largest_move_of_a_slab_atom_Å": 0.3, "wavenumbers_cm-1": "134i 23 30 41 48 55 59 71 95 105 142 172 181 190 204 218 235 264 281 307 393 427 442 515 539 636 805 882 903 971 995 1002 1011 1124 1227 1270 1337 1354 1359 1406 1412 1420 1437 1524 2865 2879 2937 2938 3028 3043 3103", "structure_Å": "Al1 0.00 0.00 2.06; C2 -1.67 2.63 3.42; H3 -2.16 3.61 3.60; H4 -1.46 2.16 4.39; H5 -2.38 2.00 2.86; C6 -0.41 2.87 2.64; O7 -0.61 3.31 1.38; C8 0.83 3.13 3.27; H9 0.93 2.81 4.30; C10 1.93 3.75 2.70; C11 3.22 3.97 3.42; H12 4.03 3.43 2.89; H13 3.18 3.63 4.46; H14 3.49 5.04 3.40; O15 1.94 4.19 1.43; I16 -2.03 -1.82 2.70; I17 2.30 -0.90 3.04; Sc(s) 2.33 -1.01 -0.04; Al(s) 0.18 0.90 -0.30; Al(s) -0.30 -2.01 -0.19; Sc(s) -2.07 2.85 -0.14; Al(s) 0.69 3.73 0.04; Sc(s) 3.40 4.73 -0.08; Sc(s) -3.09 -2.80 -0.05"}}, "notes": ["Whatever has over nine atoms other than H is in a wider cell than the rest. Each energy is taken against its own cell's clean slab.", "No barrier was sought between the gas and its adsorbed state."], "run_times": ["a search for a fragment's poses with the learned potential PET-MAD (129 atoms): 997 s on 16 vCPUs (AMD EPYC).", "a search for a step's saddles with the learned potential PET-MAD (129 atoms): 1,516 s on 16 vCPUs (AMD EPYC).", "rev-vdW-DF2 search for a saddle and its ends in our DFT code, with the learned potential PET-MAD choosing the steps, 2 runs (129 atoms): 543 to 3,342 s each on 16 vCPUs (AMD EPYC, Intel Xeon).", "rev-vdW-DF2 relaxation of a slab in our DFT code (112 atoms): 53 s on 16 vCPUs (AMD EPYC).", "rev-vdW-DF2 single point on a slab in our DFT code, with a search for lower electronic states, 3 runs (112 to 129 atoms): 30 to 324 s each on 16 vCPUs (AMD EPYC).", "r²SCAN+rVV10 single point on a slab in our DFT code, with a search for lower electronic states, 2 runs (112 to 129 atoms): 126 to 165 s each on 16 vCPUs (AMD EPYC).", "optB88-vdW single point on a slab in our DFT code, with a search for lower electronic states, 2 runs (112 to 129 atoms): 43 to 45 s each on 16 vCPUs (AMD EPYC).", "RPBE single point on a slab in our DFT code, with a search for lower electronic states, 2 runs (112 to 129 atoms): 31 to 41 s each on 16 vCPUs (AMD EPYC).", "searches for saddles and their ends with a learned potential, and not DFT (129 atoms): 24 s on one shared H100.", "rev-vdW-DF2 force constants of an adsorbate by finite differences in our DFT code, 3 runs (129 atoms): 814 to 1,131 s each on 16 vCPUs (AMD EPYC, Intel Xeon)."]}